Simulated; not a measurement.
{"formula": "KTl2UI6", "space_group": "R3", "property": "refractive index and optical absorption", "method": {"name": "r²SCAN+U by independent particles, moved to HSE06's gap, without excitons, local fields, phonons or spin–orbit coupling", "program": "dft", "known_error": "We have no test on magnets, and in our tests on 54 other crystals with direct gaps over 1.2 eV, it missed the refractive index measured below the gap by 3% on average."}, "notes": ["Spin–orbit coupling, which is left out, splits a partly filled f shell, and may change the gap and this spectrum markedly.", "The onsets share the error of HSE06's gap. We have no test on such magnets, and in our tests on four magnetic dioxides of actinides HSE06 missed the measured gap by 0.3 eV on average.", "Coordinates of k are in the reciprocal axes of the conventional cell.", "The remaining notes are on the crystal's structure and ground state.", "The ground state's moments on uranium are the spins alone, without the orbital moments that spin–orbit coupling brings. The real moments on uranium, and their order, may be quite different, or they may vanish.", "In our tests on UO₂, CeO₂ and CeF₃, the gap in r²SCAN+U was about 1 to 3 eV too narrow (against the measured gaps in Chen and Kaltsoyannis, J. Phys. Chem. C 126, 11426, 2022; Lukens et al., Chemical Science, 2023; and Itoh et al., Journal of Luminescence, 2009).", "With spin–orbit coupling a gap in r²SCAN+U is usually too narrow, so it needn't be nearer the real one than the gap without.", "r²SCAN+U can choose the wrong magnetic order, or give one to a crystal that really has none."], "caution": "The crystal's structure or ground state is in some doubt; see the notes after the results.", "structure": {"cell": {"a": 8.7, "c": 22.428}, "sites": [["K", "3a", 0, 0, 0], ["Tl", "3a", 0, 0, 0.198], ["Tl", "3a", 0, 0, 0.7086], ["U", "3a", 0, 0, 0.5084], ["I", "9b", 0.0074, 0.7184, 0.5963], ["I", "9b", 0.0524, 0.3426, 0.0992]], "relaxed_in": "r²SCAN+U (U = 1 eV on uranium)", "starting_structure": "a calculated one from the Alexandria database"}, "values": {"refractive_index_at_long_wavelengths": 1.98, "electronic_permittivity": 3.91, "refractive_index_at_589_nm": 2.07, "refractive_index_at_589_nm_by_polarisation": {"across c": 2.08, "along c": 2.05}, "birefringence_at_long_wavelengths": 0.022, "birefringence_at_589_nm": 0.026, "abbe_number": 13, "onset_of_direct_absorption_at_1_per_μm_eV": 3.04, "onset_above_band_gap_eV": 0.06, "onset_of_direct_absorption_at_10_per_μm_eV": 3.3, "direct_absorption_at_589_nm_per_μm": 0, "efficiency_of_an_ideal_solar_cell_0.5_μm_thick_by_direct_absorption_percent": 3.4}, "ground_state": {"method": "r²SCAN+U", "program": "dft", "energy_above_hull_meV_per_atom": 28, "magnetic_order": "ferromagnetic", "kind_of_order_is_decided_in_this_method": false}, "notes_on_the_results": {"notes": ["Every transition is moved up by 0.58 eV, which makes the least direct gap 3.04 eV, as in HSE06. The band gap in HSE06 is 2.99 eV, and without phonons nothing is absorbed between the two.", "The transition across r²SCAN+U's least direct gap, at the zone-boundary point k = (0.5, 0, 0.5), is weak: its Kane energy 2|p|²/m is 0.17 eV, as a mean over polarisations (0.07 across c and 0.35 along c). That is summed over the 2 transitions within about 0.03 eV of the lowest. The first transition at that point whose mean Kane energy is 1 eV or more lies 1.90 eV higher.", "The polarisations' onsets lie close together: their spread, from where one reaches 1 per μm to where all do, is 0.01 eV.", "Up to 10 eV, the mean ε₂, smoothed by 0.1 eV, has peaks of 1.2 at 3.3 eV and 7.5 at 5.4 eV.", "Sunlight (AM1.5G) offers 1.9 mA/cm² above the band gap of 2.99 eV, of which a film 500 nm thick on a mirror, with no reflection at its front, absorbs 1.4 by direct transitions. With only the radiative loss of a perfect absorber with that gap, a film's efficiency would be 3.4%.", "In a magnet one shift for all transitions is crude, and those within an ion's own shell, which colour many such crystals, are missing. With Tl and uranium, spin–orbit coupling could lower the edge by anything from almost nothing to about 1.2 eV, and no value from this spectrum is corrected for that. If p, d or f levels of Tl, uranium and I form a band edge, spin–orbit coupling mixes them, which can brighten a weak or forbidden transition, though not one that parity forbids. r²SCAN+U misplaces the f levels of uranium, so the transitions from or to them are unreliable.", "The remaining notes are on the crystal's structure and ground state.", "The magnetic order is undecided, since the lowest states are too close to rank with confidence. The spins lie 8.7 Å or more apart and hardly couple, so they would be paramagnetic at all but the lowest temperatures.", "The gap depends on the order: in r²SCAN+U and on the same k-points, another state, with opposed spins and no net moment, has a gap that is 0.07 eV wider."]}, "run_times": {"this_property": ["HSE06 single point with band energies, 2 runs (10 atoms, 16 k-points, bands at 2 k-points, spin-polarised): 4.4 to 11 min each on 16 vCPUs (Intel Xeon).", "PBEsol+U single point, 4 runs (10 atoms, 9 k-points, spin-polarised): 19 s to 4.6 min each on 4 vCPUs (Intel Xeon), summing to 11 min.", "PBEsol+U search for the lowest filling of the orbitals (10 atoms, 9 k-points, spin-polarised, light settings): 7.7 min on 4 vCPUs (Intel Xeon).", "r²SCAN+U single point with independent-particle optics, 2 runs (10 atoms, 128 k-points, spin-polarised): 6.6 min (1 k-point for the optics, 37 empty bands) and 12 min (92 empty bands, k·p interpolation between the k-points) on 16 vCPUs (Intel Xeon).", "Together these used 10 vCPU-hours."]}}